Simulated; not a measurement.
{"formula": "PbCuIrO5", "space_group": "C2/c", "property": "magnetic ground state among collinear orders", "method": {"name": "r²SCAN", "program": "The DFT code, and the DFT code for spin–orbit coupling, in r²SCAN's locally collinear form", "known_error": "On oxides and halides that come out as metals without a U in our tests, it told rightly whether a magnet has a net moment or is an antiferromagnet in 25 of 44, and gave moments to 32 of 38 that have no magnetic order. Its competing phases and elements may have used any of our builds. Put on one zero, their energies agreed within 0.13 meV per atom in nine of ten, but about one magnetic run in fifty ended in another state."}, "notes": ["The moments are spins alone, and a site's is that within a sphere whose radius is about 0.4 of its atom's shortest bond. That holds only a third to three quarters of a 4d or 5d ion's spin.", "A label such as O2 counts that element's sites, in the structure's order.", "The values with spin–orbit coupling rest on a further run, with no atom moved and the spins started along c. All the others leave it out.", "r²SCAN binds monovalent Cu in oxides too weakly against divalent Cu and the metal, by about 0.1 eV for each Cu atom in our test against measurement. So it makes Cu₂O unstable against CuO and Cu, though the real one is stable.", "Without a U, r²SCAN can turn an insulating oxide or halide with moments into a metal.", "The magnetic orders were compared without spin–orbit coupling, which is strong on Ir, and can change which is lowest.", "r²SCAN can give a metal moments that are too large, or that the real one lacks, and can choose the wrong order."], "caution": "Some of these results are doubtful; see the notes after them.", "structure": {"cell": {"a": 7.057, "b": 9.291, "c": 7.23, "beta": 118.26}, "sites": [["Pb", "4e", 0, 0.3262, 0.25], ["Cu", "4e", 0, 0.6893, 0.25], ["Ir", "4a", 0, 0, 0], ["O", "4e", 0, 0.0732, 0.25], ["O", "8f", 0.1012, 0.1978, 0.5984], ["O", "8f", 0.207, 0.4541, 0.8965]], "relaxed_in": "r²SCAN", "starting_structure": "a calculated one from the Alexandria database"}, "values": {"magnetic_order": "antiferromagnetic", "kind_of_order_is_decided_in_this_method": false, "net_moment_μB_per_formula_unit": 0.0, "site_moments_μB": {"Cu": [0.46, -0.46], "Ir": [0.34, -0.34], "O2": [0.07, -0.07]}, "with_spin_orbit": {"sizes_of_spin_moments_μB": {"Cu": 0.47, "Ir": 0.3}}, "without_it_on_the_same_k_points": {"sizes_of_spin_moments_μB": {"Cu": 0.47, "Ir": 0.35}}, "list_of_orders": [{"order": "the ground state's order (spins opposed in half of the Cu–Ir pairs at 3.41 Å, all at 3.57 Å, all of the Ir–Ir pairs at 3.62 Å, half of the Cu–Cu pairs at 3.83 Å and all at 5.06 Å)", "energy_meV_per_magnetic_atom": -14.9}, {"order": "spins opposed in none of the Cu–Ir pairs at 3.41 Å, all at 3.57 Å, none of the Ir–Ir pairs at 3.62 Å, all of the Cu–Cu pairs at 3.83 Å and none at 5.06 Å", "energy_meV_per_magnetic_atom": -2.1}, {"order": "Cu opposed to Ir (spins opposed in all of the Cu–Ir pairs at 3.41 Å, all at 3.57 Å, none of the Ir–Ir pairs at 3.62 Å, none of the Cu–Cu pairs at 3.83 Å and none at 5.06 Å) (0.2 μB on Ir)", "energy_meV_per_magnetic_atom": 0}]}, "ground_state": {"method": "r²SCAN", "program": "The DFT code, and the DFT code for spin–orbit coupling, in r²SCAN's locally collinear form", "energy_above_hull_meV_per_atom": 80}, "notes_on_the_results": {"notes": ["A second start reached a lower form with another magnetic state, so the kind of order isn't decided.", "By their coarse meshes of k-points, the list's energies can be several meV off.", "Started from a learned potential's guess instead, DFT relaxes the crystal into another form, with space group P-1 and 12.20 Å³ per atom, which is 19 meV per atom lower, and which the energy above the hull doesn't count. That form is ferromagnetic, with moments of up to 0.53 μB within atomic spheres.", "Spins are opposed in half of the Cu–Ir pairs at 3.41 Å and in all at 3.57 Å. The pairs that O bridges at over 140° are Cu–O–Ir at 3.57 Å (143°), all opposed.", "This is the lowest state found from 11 collinear starts. The list's distances and energies, per Cu or Ir atom, are from rougher runs with fewer k-points, on the structure relaxed from parallel spins. With the two compared states relaxed and with the full k-points, this state lies 15.7 meV per Cu or Ir atom below the state that parallel spins led to. Some spins of a parallel start turned over by themselves, so there is no relaxed parallel state to compare with. One of the rougher runs did end with its spins parallel, at +12.9 on the list's scale. The list leaves out further states, from +2.0 up.", "The spins' common axis was held where it started, and another may be lower in energy.", "With spin–orbit coupling, Ir's spin density can point many ways within each atom, and r²SCAN has no unique form for that. The run with it takes the locally collinear form, which follows the spin's direction at each point. The gap and Ir's spin can depend strongly on that choice, and on the code. The projected form, which is the DFT code's default and takes only the spin along one axis, tends to give narrower gaps, and the multicollinear form wider ones. None is known to be the most accurate.", "The integral of the spin density's size, whatever its direction, is 1.31 μB per formula unit with the coupling and 1.39 without it."]}}